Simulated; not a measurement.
{"formula": "Y3ScO6", "space_group": "Cmc2_1", "property": "spontaneous polarisation and its reversal", "method": {"name": "r²SCAN, by the Berry phase along a path from a relaxed non-polar structure, at 0 K", "program": "The DFT code, with our own scripts for that structure, the path, the branch and the barrier", "known_error": "In our tests on 22 ferroelectric phases, the polarisation at 0 K was typically 28% from the one measured at finite temperature and usually too high, by half or more in all five with barriers under 5 meV per atom. At worst it was 6.6 times the measured one in SrBi₂Ta₂O₉ and 3.5 times in Sn₂P₂S₆, or 1.9 and 2.3 times other published values, which we took up only after seeing those misses. No measurement tests the barrier or the field."}, "notes": ["The polarisation is the change from the reference, a non-polar structure halfway to the reversed crystal, on the one branch that the Berry phase follows over 7 points of a path from there to the crystal, which are interpolated and not relaxed. It is the charge that this route carries, and one that moves other atoms, or turns whole molecules, can give another size or the opposite sign.", "The reference was relaxed with its symmetry held, and is given with its own axes, origin and order of sites.", "The reference is the top of the path. Another route could be easier.", "The ideal field comes from the path's steepest slope of the energy against the polarisation, with the whole crystal turning over at once. Real crystals switch at far lower fields, by moving the walls between domains, if they don't break down first.", "Of six far references that were found, DFT was given only the two that a learned potential, PET-OMat, chose after relaxing each itself. No value here is the potential's.", "Beside a near reference, a far one is taken for the top of the polar well only where a firm path with a low barrier leads to it.", "The remaining notes are on the crystal's structure and ground state.", "The gap in r²SCAN is typically 20 to 30% too narrow, by our tests."], "caution": "Some of these results are doubtful; see the notes after them.", "structure": {"cell": {"a": 8.909, "b": 10.938, "c": 5.533}, "sites": [["Y", "4a", 0, 0.1028, 0], ["Y", "8b", 0.1998, 0.3874, 0.053], ["Sc", "4a", 0, 0.3388, 0.57], ["O", "4a", 0, 0.2775, 0.2254], ["O", "4a", 0, 0.4825, 0.8346], ["O", "8b", 0.1557, 0.2477, 0.7494], ["O", "8b", 0.1608, 0.0147, 0.2743]], "relaxed_in": "r²SCAN", "starting_structure": "a calculated one from the Alexandria database"}, "values": {"spontaneous_polarisation_μC_per_cm2": 23.0, "switching_barrier_upper_bound_meV_per_atom": 85.8, "polar_well_depth_upper_bound_meV_per_atom": 85.8, "ideal_switching_field_upper_bound_MV_per_cm": 115, "its_components_along_the_axes_μC_per_cm2": {"c": 23.0}, "quanta_between_branches_μC_per_cm2": {"c": 32.9}, "shifts_along_the_polarisation_Å": {"Y1": -0.1, "Y2": 0.19, "Sc": 0.29, "O1": -0.3, "O2": 0.37, "O3": -0.07, "O4": 0.04}, "reference_band_gap_eV": 2.92, "reference_energy_above_the_crystal_meV_per_atom": 85.8, "reference_structure": {"space_group": "P2_1/m", "cell": {"a": 6.797, "b": 5.588, "c": 7.145, "beta": 103.7}, "sites": [["Y", "2e", 0.0947, 0.25, 0.3858], ["Y", "2e", 0.2252, 0.25, 0.8976], ["Y", "2e", 0.5994, 0.25, 0.3938], ["Sc", "2e", 0.7192, 0.25, 0.8869], ["O", "2a", 0, 0, 0], ["O", "2b", 0.5, 0, 0], ["O", "4f", 0.1661, 0.0054, 0.6514], ["O", "4f", 0.3355, 0.5121, 0.3306]]}}, "ground_state": {"method": "r²SCAN", "program": "dft", "energy_above_hull_meV_per_atom": 66, "magnetic_order": "none"}, "notes_on_the_results": {"notes": ["The shifts of the crystal's sites run from the reference to the crystal, and are measured from the mean of the O atoms. The largest shift in any direction is 0.85 Å, of O.", "The path has a gap at every point that was calculated.", "Another reference, in space group C2/c, lies 133 meV per atom above the crystal. Its unrelaxed path's barrier is 133 meV per atom. It gives the same polarisation.", "The search went on to far references, which take a large shear, or a shift of over 1.2 Å for some atom or 0.56 Å as a root mean square. Their paths' values are printed only for comparison, since a real crystal may well not switch by so long a route.", "A far one, in space group Cmcm, lies 372 meV per atom above the crystal. Its unrelaxed path's barrier is 372 meV per atom, and it carries 141 μC/cm².", "A far one, in space group P2_1/c, lies 34.6 meV per atom above the crystal. Its unrelaxed path's barrier is 400 meV per atom, and it carries 75.6 μC/cm².", "The remaining notes are on the crystal's structure and ground state.", "The crystal lies 66 meV per atom above another structure of this formula, one built by analogy with a form of Ho₃ScO₆, in space group R-3."]}, "run_times": {"this_property": ["r²SCAN relaxation, 5 runs (20 atoms): from 6 s (36 k-points, 2 steps) to 14 s (36 k-points, 8 steps) on 16 vCPUs (AMD EPYC), summing to 50 s.", "r²SCAN relaxation (20 atoms, 36 k-points, 11 steps): 26 s on 4 vCPUs (AMD EPYC).", "r²SCAN single point, 3 runs (20 atoms): from 10 s (180 k-points) to 10 s (144 k-points) on 16 vCPUs (AMD EPYC), summing to 30 s.", "r²SCAN single point (20 atoms, 144 k-points): 23 s on 4 vCPUs (AMD EPYC).", "r²SCAN single point with band energies, 4 runs (20 atoms): from 10 s (36 k-points, bands at 101 k-points) to 14 s (36 k-points, bands at 91 k-points) on 16 vCPUs (AMD EPYC), summing to 46 s.", "r²SCAN single point with band energies, 5 runs (20 atoms): from 11 s (36 k-points, bands at 11 k-points) to 14 s (96 k-points, bands at 4 k-points) on 4 vCPUs (AMD EPYC), summing to 62 s.", "r²SCAN single point with Berry-phase polarisation, 14 runs (20 atoms): from 45 s (80 k-points) to 89 s (150 k-points) on 4 vCPUs (AMD EPYC), summing to 17 min.", "r²SCAN single point with Berry-phase polarisation, 21 runs (20 atoms): from 30 s (150 k-points) to 68 s (200 k-points) on 16 vCPUs (AMD EPYC), summing to 17 min.", "The learned potential PET-OMat, screening of polarisation-switching paths (20 atoms, 6 paths): 34 s on 4 vCPUs (AMD EPYC).", "Together these used 6.3 vCPU-hours."]}}